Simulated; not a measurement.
{"material": "amorphous SiO₂/largely crystalline HfO₂ with an oxide layer of 75% Sr and 25% Nb", "family": "dipole layers between amorphous silica and largely crystalline hafnia", "design": {"dopant": "Nb", "codopant": "Sr", "share": 75}, "added_cations_1e14_per_cm2": {"Nb": 1.81, "Sr": 5.44}, "method": "Learned potentials made this structure. NEP89 quenched the two films, and PET-MAD relaxed them, and then, with every mass set to 25 u, melted the middle of the stack at 5000 K, held it at 3200 K for 4.5 ps, cooled it to 1400 K in 9 ps and then to 100 K, and relaxed it. r²SCAN at 500 eV (PAW, Γ point, dipole correction) then relaxed it for up to 12 steps, towards 0.12 eV/Å. Atoms tagged 0 stayed where the potentials put them, and those tagged 2 moved as one body. The undoped stacks' and crystalline oxides' values were calculated beforehand in the DFT code, with the same PAW files. A threshold shift is the vacuum step of a blank, which is the same stack with a layer of HfO₂, less this stack's.", "check_against_measurements": "This method missed its check: for six elements, differences between mean shifts were 0.32 V off, where 0.25 was allowed and predicting no change gives 0.44. That supports a large change's direction, and not its size. The other quantities are unchecked. No measured shift was compared for Nb. Measured with Sr alone, in other stacks: the most negative of five caps of unknown dose (Kirsch et al., Applied Physics Letters, 2008), whose shifts were 0.25 to 0.6 V in size (Sivasubramani et al., VLSI Symposium 2007).", "limits": "There is no silicon channel, gate metal or fixed charge, and the layer was put at the interface by hand. The potentials have no explicit long-range electrostatics. PET-MAD's energies favour large dipoles more than r²SCAN's do, so it probably exaggerates differences between layers. The slab's free faces can set its gap. The melt's height is fixed by an assumed volume for each oxide, which the added thickness mostly repeats.", "note": "This is one small glass. Its step scatters from glass to glass by 0.6 to 1.2 V, depending on the layer, so only the mean of many is a prediction. A state's shares are as the DFT code divides it among the atoms, and another division would give other shares.", "zero_of_the_shifts": "The blank only adds HfO₂ to HfO₂, which should shift nothing, yet its vacuum step lies 0.26 ± 0.05 V from that of the stack with no layer, for an unknown cause. So the zero of these shifts is unsure by about that much, and those from the blank were mostly more negative than the measured ones.", "threshold_shift_of_all_cells_V": {"mean": -0.974, "standard_error": 0.083, "cells": 128, "mean_from_the_stack_with_no_layer": -0.709}, "r2SCAN": {"vacuum_step_hafnia_less_silica_eV": -0.737, "slab_gap_eV": 3.732, "highest_filled_state_shares": {"Si": 0.01, "O": 0.96, "Hf": 0.01, "Sr": 0.01, "Nb": 0.01}, "lowest_empty_state_shares": {"Si": 0.0, "O": 0.33, "Hf": 0.09, "Sr": 0.01, "Nb": 0.57}, "threshold_shift_V": 0.116, "largest_force_left_eV_per_angstrom": 0.065, "dopants": {"Nb": {"effective_coordination_number": 4.11, "oxygen_bond_angstrom": 1.896, "share_of_its_oxygens_on_Si": 0.22, "share_of_its_oxygens_on_Hf": 0.56}, "Sr": {"effective_coordination_number": 5.53, "oxygen_bond_angstrom": 2.529, "share_of_its_oxygens_on_Si": 0.79, "share_of_its_oxygens_on_Hf": 0.38}}, "Si_O_Si_bridges": 40, "oxygens_on_one_Si": 18, "O_O_bonds": 0}, "structure_from_the_learned_potentials": {"cell_angstrom": [10.5, 10.5, 30.0], "elements": "Si O O Si Si O O O O Si O O O Si O Si O Si O O O O Si O Si Si Si Si O O Si O O O Si Si Si Si O O O O Si O O O Si O O O O O O O O Si O O O O O O O O O Si O Si O Si O Si O O O Hf O O Hf O Hf Hf Hf O O Hf Hf O Hf O O O Hf O Hf O O O O O Hf Hf O O Hf O Hf O O O O O O Hf Hf O O Hf O O O O O Hf O Hf O O O Hf O Hf O O O Hf Hf O O Hf O O O O Sr O O Sr Nb Sr Nb O O O O O Sr O O Sr Sr O O", "tags": "0111101011101010110111000111001100110100100001010011111111011110001000012122112121212112222112111121222122111121111221221211222222122112121121211111111111111111111", "positions_angstrom": [[6.169, 8.598, 8.873], [3.279, 3.099, 15.043], [9.682, 3.099, 10.176], [8.705, 0.178, 11.805], [8.189, 6.18, 12.258], [3.147, 6.063, 7.114], [2.628, 5.202, 11.291], [7.966, 6.501, 6.37], [5.439, 8.494, 10.312], [0.233, 0.364, 17.286], [4.717, 9.268, 12.572], [3.481, 0.656, 8.534], [6.102, 4.089, 14.384], [1.668, 5.991, 7.804], [0.426, 10.086, 18.787], [1.436, 3.488, 6.505], [4.93, 1.62, 13.955], [3.351, 1.997, 13.775], [7.749, 8.847, 9.064], [1.624, 1.185, 17.051], [5.255, 0.763, 10.615], [1.4, 7.386, 11.954], [9.06, 3.06, 6.85], [9.16, 4.525, 7.495], [2.323, 1.757, 8.721], [9.969, 4.012, 11.491], [5.91, 5.719, 14.381], [1.409, 6.236, 10.792], [2.502, 4.258, 5.492], [5.231, 5.897, 5.714], [8.706, 7.747, 9.86], [8.491, 4.578, 12.044], [0.892, 1.212, 9.243], [1.892, 6.64, 9.284], [5.636, 9.798, 11.415], [0.578, 8.072, 15.828], [6.396, 6.218, 6.858], [10.447, 8.199, 12.56], [6.425, 4.864, 7.795], [9.197, 1.808, 7.884], [7.712, 6.843, 10.841], [5.918, 7.503, 7.714], [6.14, 3.351, 7.218], [2.119, 2.193, 7.169], [5.834, 2.175, 8.288], [2.888, 2.908, 9.75], [3.899, 4.96, 6.141], [9.87, 7.179, 16.564], [10.445, 3.09, 5.91], [4.702, 3.563, 6.469], [9.838, 9.781, 12.628], [3.174, 2.911, 12.412], [0.064, 5.384, 10.802], [0.389, 3.465, 12.642], [6.816, 6.248, 13.115], [3.45, 3.737, 11.041], [4.968, 4.187, 10.967], [9.107, 0.581, 10.261], [7.493, 2.953, 6.336], [4.514, 1.8, 17.641], [8.538, 1.508, 12.677], [9.91, 8.229, 10.786], [6.599, 6.275, 15.739], [9.209, 6.753, 8.702], [0.376, 6.528, 6.883], [5.028, 0.92, 8.952], [9.544, 1.472, 17.377], [9.854, 1.72, 9.366], [5.696, 10.062, 8.452], [9.309, 6.097, 7.253], [1.32, 4.409, 7.865], [6.021, 5.923, 17.217], [7.27, 10.11, 22.69], [9.06, 1.296, 20.425], [2.016, 2.374, 24.456], [5.52, 3.746, 22.981], [9.836, 4.708, 18.445], [10.329, 9.737, 16.182], [3.772, 6.329, 24.084], [1.959, 9.501, 20.828], [2.019, 3.744, 22.983], [5.629, 2.932, 19.171], [9.019, 8.996, 22.983], [5.59, 6.487, 20.579], [5.522, 5.184, 24.507], [8.983, 2.706, 18.94], [0.054, 5.4, 20.277], [7.268, 7.584, 22.499], [0.272, 6.331, 24.084], [0.267, 7.583, 22.499], [9.019, 7.625, 24.457], [5.566, 9.266, 20.905], [2.011, 8.439, 18.851], [5.521, 10.434, 24.506], [2.276, 2.609, 18.331], [6.748, 9.465, 18.621], [1.756, 4.3, 17.474], [9.066, 3.998, 20.875], [2.017, 7.624, 24.459], [10.336, 4.131, 15.458], [2.019, 8.995, 22.985], [7.271, 6.33, 24.083], [3.764, 7.583, 22.5], [0.513, 2.478, 19.387], [0.27, 1.081, 24.081], [0.27, 10.108, 22.693], [0.52, 0.724, 20.565], [7.169, 1.49, 18.752], [5.395, 1.317, 20.423], [2.479, 1.409, 20.083], [0.266, 2.332, 22.497], [1.427, 6.44, 15.67], [3.785, 3.863, 19.147], [7.34, 5.424, 20.461], [7.318, 0.107, 20.424], [9.02, 10.434, 24.507], [3.763, 2.332, 22.498], [5.28, 7.892, 19.174], [0.271, 4.86, 22.694], [2.02, 10.433, 24.507], [1.922, 4.705, 20.912], [5.517, 2.375, 24.452], [0.706, 7.004, 19.176], [3.862, 0.076, 20.602], [2.022, 5.182, 24.508], [3.77, 1.081, 24.082], [9.017, 2.375, 24.453], [3.77, 4.859, 22.693], [5.517, 7.625, 24.455], [9.02, 3.746, 22.981], [5.54, 4.05, 20.914], [7.27, 1.082, 24.08], [3.769, 10.108, 22.693], [7.335, 3.974, 19.062], [5.642, 4.305, 17.167], [5.519, 8.996, 22.982], [3.789, 5.329, 20.526], [7.265, 2.335, 22.496], [8.931, 6.54, 20.52], [5.219, 2.85, 15.684], [9.021, 5.184, 24.507], [8.796, 9.34, 20.826], [7.271, 4.861, 22.691], [3.935, 9.558, 18.853], [4.804, 6.622, 11.639], [5.105, 9.621, 16.243], [4.41, 6.149, 14.017], [8.971, 8.097, 18.616], [0.296, 5.278, 16.732], [10.406, 1.604, 14.267], [5.81, 0.27, 17.36], [7.233, 9.918, 11.732], [9.378, 6.988, 12.976], [6.59, 1.405, 16.118], [0.714, 8.352, 14.164], [7.0, 6.486, 18.45], [6.506, 2.729, 12.286], [1.863, 8.536, 16.853], [2.286, 0.84, 13.9], [2.019, 4.977, 13.913], [3.362, 9.178, 14.548], [4.756, 6.869, 17.516], [3.344, 7.121, 19.667]]}, "structure_after_r2SCAN": {"cell_angstrom": [10.5, 10.5, 30.0], "elements": "Si O O Si Si O O O O Si O O O Si O Si O Si O O O O Si O Si Si Si Si O O Si O O O Si Si Si Si O O O O Si O O O Si O O O O O O O O Si O O O O O O O O O Si O Si O Si O Si O O O Hf O O Hf O Hf Hf Hf O O Hf Hf O Hf O O O Hf O Hf O O O O O Hf Hf O O Hf O Hf O O O O O O Hf Hf O O Hf O O O O O Hf O Hf O O O Hf O Hf O O O Hf Hf O O Hf O O O O Sr O O Sr Nb Sr Nb O O O O O Sr O O Sr Sr O O", "tags": "0111101011101010110111000111001100110100100001010011111111011110001000012122112121212112222112111121222122111121111221221211222222122112121121211111111111111111111", "positions_angstrom": [[6.169, 8.598, 8.873], [2.975, 2.916, 14.855], [9.684, 3.094, 10.174], [8.613, 0.206, 11.759], [8.038, 6.152, 12.191], [3.147, 6.063, 7.114], [2.536, 5.196, 11.267], [7.966, 6.501, 6.37], [5.411, 8.505, 10.288], [-0.341, 0.198, 17.065], [4.588, 9.229, 12.503], [3.481, 0.656, 8.534], [5.82, 4.034, 14.234], [1.668, 5.991, 7.804], [-0.127, 9.963, 18.571], [1.436, 3.488, 6.505], [4.715, 1.564, 13.722], [3.127, 1.871, 13.544], [7.749, 8.847, 9.064], [1.036, 1.031, 16.752], [5.197, 0.771, 10.61], [1.312, 7.386, 11.941], [9.06, 3.06, 6.85], [9.16, 4.525, 7.495], [2.323, 1.757, 8.721], [9.891, 4.041, 11.478], [5.695, 5.66, 14.238], [1.337, 6.24, 10.777], [2.502, 4.258, 5.492], [5.231, 5.897, 5.714], [8.662, 7.727, 9.84], [8.382, 4.568, 11.96], [0.892, 1.212, 9.243], [1.892, 6.64, 9.284], [5.552, 9.798, 11.404], [0.119, 7.912, 15.665], [6.396, 6.218, 6.858], [10.292, 8.192, 12.487], [6.425, 4.864, 7.795], [9.197, 1.808, 7.884], [7.624, 6.83, 10.766], [5.918, 7.503, 7.714], [6.14, 3.351, 7.218], [2.119, 2.193, 7.169], [5.834, 2.175, 8.288], [2.889, 2.972, 9.641], [3.899, 4.96, 6.141], [9.34, 7.049, 16.349], [10.445, 3.09, 5.91], [4.702, 3.563, 6.469], [9.706, 9.779, 12.56], [2.978, 2.852, 12.241], [-0.013, 5.399, 10.762], [0.283, 3.549, 12.676], [6.643, 6.2, 13.011], [3.37, 3.759, 10.975], [4.884, 4.222, 10.951], [9.064, 0.58, 10.222], [7.493, 2.953, 6.336], [4.038, 1.682, 17.354], [8.452, 1.551, 12.599], [9.864, 8.21, 10.755], [6.309, 6.199, 15.632], [9.209, 6.753, 8.702], [0.376, 6.528, 6.883], [5.028, 0.92, 8.952], [8.978, 1.307, 17.16], [9.854, 1.72, 9.366], [5.696, 10.062, 8.452], [9.309, 6.097, 7.253], [1.32, 4.409, 7.865], [5.55, 5.836, 17.022], [6.677, 9.958, 22.443], [8.517, 1.165, 20.173], [1.424, 2.223, 24.208], [4.928, 3.594, 22.733], [9.297, 4.598, 18.241], [9.79, 9.527, 16.014], [3.179, 6.178, 23.836], [1.393, 9.382, 20.608], [1.427, 3.593, 22.735], [5.059, 2.805, 18.932], [8.427, 8.845, 22.736], [4.993, 6.343, 20.363], [4.93, 5.033, 24.259], [8.422, 2.58, 18.695], [-0.527, 5.284, 20.09], [6.676, 7.433, 22.251], [-0.321, 6.18, 23.836], [-0.326, 7.432, 22.251], [8.427, 7.474, 24.209], [4.981, 9.132, 20.672], [1.45, 8.301, 18.677], [4.929, 10.283, 24.258], [1.703, 2.482, 18.012], [6.206, 9.336, 18.422], [1.121, 4.035, 16.983], [8.494, 3.859, 20.638], [1.424, 7.473, 24.211], [9.377, 4.034, 15.299], [1.426, 8.844, 22.737], [6.679, 6.179, 23.835], [3.172, 7.432, 22.252], [-0.036, 2.366, 19.115], [-0.323, 0.93, 23.833], [-0.323, 9.957, 22.445], [-0.028, 0.626, 20.319], [6.617, 1.372, 18.546], [4.823, 1.187, 20.175], [1.928, 1.267, 19.778], [-0.327, 2.181, 22.249], [0.844, 6.269, 15.441], [3.195, 3.747, 18.841], [6.76, 5.297, 20.25], [6.76, -0.014, 20.204], [8.427, 10.283, 24.259], [3.171, 2.181, 22.25], [4.712, 7.764, 18.96], [-0.321, 4.709, 22.446], [1.428, 10.282, 24.26], [1.344, 4.554, 20.666], [4.925, 2.224, 24.204], [0.135, 6.888, 19.017], [3.294, -0.048, 20.365], [1.43, 5.031, 24.26], [3.178, 0.93, 23.834], [8.424, 2.224, 24.205], [3.178, 4.708, 22.445], [4.925, 7.474, 24.207], [8.428, 3.595, 22.733], [4.932, 3.902, 20.665], [6.678, 0.931, 23.832], [3.177, 9.957, 22.446], [6.769, 3.844, 18.844], [5.15, 4.232, 16.937], [4.927, 8.845, 22.734], [3.206, 5.173, 20.27], [6.673, 2.184, 22.248], [8.346, 6.407, 20.317], [4.91, 2.739, 15.483], [8.428, 5.033, 24.259], [8.21, 9.203, 20.592], [6.678, 4.71, 22.443], [3.366, 9.414, 18.639], [4.643, 6.658, 11.529], [4.627, 9.506, 16.018], [4.21, 6.148, 13.87], [8.419, 7.972, 18.398], [-0.397, 5.129, 16.468], [10.253, 1.664, 14.229], [5.336, 0.149, 17.135], [7.143, 9.939, 11.712], [9.204, 6.986, 12.903], [6.204, 1.263, 15.936], [0.475, 8.328, 14.071], [6.462, 6.371, 18.302], [6.403, 2.721, 12.2], [1.368, 8.354, 16.703], [2.065, 0.709, 13.621], [1.988, 4.958, 13.896], [2.976, 9.014, 14.309], [4.282, 6.797, 17.232], [2.791, 6.946, 19.378]]}, "run_times": ["melt and quench of 2 cells with the learned potential PET-MAD, 64 runs (163 atoms): 3,030 to 8,620 s each on 4 vCPUs (AMD EPYC, Intel Xeon).", "r²SCAN relaxation, 128 runs (163 atoms): 146 to 1,236 s each on 16 vCPUs (AMD EPYC, Intel Xeon).", "HSE06 single point, 4 runs (163 atoms): 432 to 804 s each on 16 vCPUs (AMD EPYC)."]}